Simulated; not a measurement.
{"formula": "ZrV4W", "space_group": "F-43m", "property": "magnetic moments under pressure", "method": {"name": "r²SCAN, from cells of slightly less and more volume with the shape and atoms relaxed, at 0 K", "program": "dft", "known_error": "In our tests of r²SCAN on three strongly magnetic metals, the net moment's fall with pressure was within 12% of the measured one in two of them, but three times too small in YFe₂, and in 29 crystals whose d ln m/d ln V was 1 or more, another meta-GGA found no magnetic order in half, and typically differed by a factor of two in the rest."}, "notes": ["The values leave out spin–orbit coupling."], "caution": "The crystal's structure or ground state is in some doubt; see the notes after the results.", "values": {"log_moment_slope_with_log_volume": 10.1, "hydrostatic_bulk_modulus_GPa": 193}, "structure": {"cell": {"a": 7.142}, "sites": [["Zr", "4a", 0, 0, 0], ["V", "16e", 0.6252, 0.6252, 0.6252], ["W", "4c", 0.25, 0.25, 0.25]], "relaxed_in": "r²SCAN", "starting_structure": "a calculated one from the Alexandria database"}, "ground_state": {"method": "r²SCAN", "program": "dft", "energy_above_hull_meV_per_atom": 60, "magnetic_order": "ferromagnetic", "kind_of_order_is_decided_in_this_method": false}, "notes_on_the_results": {"notes": ["With 2% less and more volume (steps of 0.02 in ln V), and the shape and atoms relaxed, in the same magnetic order, the pressure changes by +4.01 and −3.70 GPa, which is a bulk modulus of 193 GPa.", "The integral of the spin density's size, which is 0.09 μB per atom, changes by −17.16% when squeezed and by +23.31% when stretched, so d ln m/d ln V is 10.12. The net moment changes by −0.069 and +0.089 μB per formula unit.", "The remaining notes are on the crystal's structure and ground state.", "DFT often gives a metal weak moments that the real one lacks, so this one's may not be real."]}, "run_times": {"this_property": ["r²SCAN relaxation in a fixed cell, 3 runs (6 atoms, 1,024 k-points, spin-polarised, 3 steps): 14 to 20 s each on 16 vCPUs (AMD EPYC), summing to 49 s."]}}